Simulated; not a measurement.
{"formula": "C11H7ClFN3O", "space_group": "P-1", "property": "spin–orbit splittings at the band edges", "method": {"name": "r²SCAN with spin–orbit coupling", "program": "dft", "known_error": "In our tests on 11 semiconductors with no atom heavier than tellurium, r²SCAN's split-off energies were typically 5% under the measured ones (in Carrier and Wei, arXiv:cond-mat/0403409), while its gaps are usually too narrow, and its spin splittings have had only one test against measurement (Sakano et al., arXiv:1205.3005)."}, "notes": ["The bands, and so the gap, were made self-consistent with spin–orbit coupling, with no atom moved.", "The crystal has an inversion, which with time reversal keeps every level twofold, so no band's spins are split.", "Coordinates of k are in the reciprocal axes of the conventional cell.", "The remaining notes are on the crystal's structure and ground state.", "In a crystal of molecules, the gap in r²SCAN+rVV10 was typically 35 to 45% narrower than by G₀W₀ in our tests."], "values": {"r²SCAN_gap_without_the_coupling_eV": 2.99, "r²SCAN_gap_with_the_coupling_eV": 2.99, "valence_top_at": "zone-boundary point k = (0, 0.5, 0)", "conduction_bottom_at": "zone-boundary point k = (0.5, −0.5, 0.5)", "valence_spin_splitting_meV": 0, "valence_spin_splitting_coefficient_α_eV_Å": 0, "conduction_spin_splitting_meV": 0, "conduction_spin_splitting_coefficient_α_eV_Å": 0}, "structure": {"cell": {"a": 5.526, "b": 8.197, "c": 11.658, "alpha": 103.03, "beta": 93.31, "gamma": 105.1}, "sites": [["C", "2i", 0.037, 0.3752, 0.1545], ["C", "2i", 0.0435, 0.0572, 0.352], ["C", "2i", 0.0439, 0.0777, 0.748], ["C", "2i", 0.0574, 0.5074, 0.2558], ["C", "2i", 0.1465, 0.3519, 0.5732], ["C", "2i", 0.1396, 0.8837, 0.5853], ["C", "2i", 0.1488, 0.4908, 0.6804], ["C", "2i", 0.1895, 0.7542, 0.8807], ["C", "2i", 0.3044, 0.1445, 0.776], ["C", "2i", 0.3761, 0.6223, 0.72], ["C", "2i", 0.3985, 0.7554, 0.8206], ["H", "2i", 0.0851, 0.8692, 0.199], ["H", "2i", 0.193, 0.3717, 0.1031], ["H", "2i", 0.2337, 0.6105, 0.2818], ["H", "2i", 0.243, 0.1123, 0.3823], ["H", "2i", 0.2456, 0.7165, 0.4567], ["H", "2i", 0.4282, 0.1405, 0.1481], ["H", "2i", 0.4667, 0.3807, 0.331], ["O", "2i", 0.3432, 0.3262, 0.5402], ["N", "2i", 0.0877, 0.7445, 0.4859], ["N", "2i", 0.3874, 0.957, 0.6172], ["N", "2i", 0.4697, 0.0887, 0.7124], ["Cl", "2i", 0.4306, 0.3133, 0.9011], ["F", "2i", 0.2061, 0.8846, 0.9774]], "relaxed_in": "r²SCAN+rVV10", "starting_structure": "a measured one from the Crystallography Open Database"}, "ground_state": {"method": "r²SCAN+rVV10", "program": "dft", "energy_above_hull_meV_per_atom": 336, "magnetic_order": "none"}, "notes_on_the_results": {"notes": ["Without the coupling, neither edge is a threefold level that lies clear of the other bands, so no split-off energy is given.", "The remaining notes are on the crystal's structure and ground state.", "Its volume ends 6% smaller than in the measured structure from which it began. The calculation leaves out thermal and zero-point expansion."]}, "run_times": {"this_property": ["r²SCAN single point, 2 runs (48 atoms): 10 s (24 k-points) and 28 s (105 k-points) on 16 vCPUs (Intel Xeon).", "r²SCAN single point with band energies, 3 runs (48 atoms, 24 k-points): from 15 s (bands at 15 k-points) to 31 s (bands at 110 k-points) on 16 vCPUs (Intel Xeon), summing to 65 s.", "r²SCAN+SOC single point with band energies (48 atoms, 24 k-points, with a search for the band edges over many further k-points): 37 s on 16 vCPUs (Intel Xeon).", "Together these used 37 vCPU-minutes."]}}